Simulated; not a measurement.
{"formula": "CaAgGa", "space_group": "P-6m2", "property": "orbital make-up of the electronic states", "method": {"name": "r²SCAN, with Löwdin's projections of the states", "program": "our DFT code", "known_error": "In our tests on 61 crystals, our DFT code and VASP agreed within 0.05 eV on a centre and 1 point on a share nine times in ten, but another choice of orbitals often changes a share by 10 to 60% of itself, and typically moves a centre by 0.1 eV, or by 0.3 for an early metal's d and 0.7 for a metal's p."}, "notes": ["Our DFT code projects the states on free atoms' orbitals, made orthogonal by Löwdin's method, and our own script averages over energy, so counts and shares are approximate.", "A shell's centre is the mean energy of the middle 80% of its filled states, over all its element's atoms, and its marks are the means around their 10% and 90% points. Its count includes its share of the bonds, so a formally empty shell has one too.", "Energies are from the Fermi level, and states are counted down to −12 eV, or −17 for Ga 4s and Ga 4p. A shell may have gaps between its marks, so its centre is a mean and needn't be a level. Weight in a distant band can pull a mark far out, and the centre too.", "Densities of states are of both spins, and are converged to about 5%, except beside narrow peaks and in dips. Those at the Fermi level are averaged over about 0.1 eV, so beside a steep edge they take in its tail.", "The rest of the states lies in shells that aren't named, such as most elements' outer s, or in no orbital, as between the atoms. Most metals' empty p shells aren't projected on, so their neighbours' counts and shares take in part of that weight.", "The empty d shell of Ca is projected on for the shares, and not for the counts.", "The d shell of Ca is wide enough to take in part of the neighbours' states, so its weight at the Fermi level can be too high."], "caution": "The crystal's structure or ground state is in some doubt; see the notes after the results.", "structure": {"cell": {"a": 4.6, "c": 3.637}, "sites": [["Ca", "1a", 0, 0, 0], ["Ag", "1d", "1/3", "2/3", 0.5], ["Ga", "1f", "2/3", "1/3", 0.5]], "relaxed_in": "r²SCAN", "starting_structure": "a calculated one from the Alexandria database"}, "values": {"filled_shells": {"Ag 4d": {"electrons_per_atom": 9.8, "centre_eV": -5.02, "lower_mark_eV": -5.5, "upper_mark_eV": -4.4}, "Ga 4s": {"electrons_per_atom": 1.6, "centre_eV": -6.02, "lower_mark_eV": -7.5, "upper_mark_eV": -2.1}, "Ga 4p": {"electrons_per_atom": 2.9, "centre_eV": -1.69, "lower_mark_eV": -4.9, "upper_mark_eV": -0.2}}, "states_at_the_fermi_level_per_eV_per_atom": 0.46, "mean_states_per_eV_per_atom_in_ranges_from_the_fermi_level": {"−1.5 to 0 eV": 0.49, "−0.3 to 0 eV": 0.56, "0 to 0.3 eV": 0.42, "0 to 1.5 eV": 0.38}, "shares_at_the_fermi_level_percent": {"Ga 4p": 59, "Ca 3d": 26, "Ag 4d": 4, "Ga 4s": 3, "the rest": 8}, "states_at_the_fermi_level_per_eV_per_atom_of_its_element": {"Ca 3d": 0.36, "Ag 4d": 0.059, "Ga 4s": 0.037, "Ga 4p": 0.82}}, "ground_state": {"method": "r²SCAN", "program": "our DFT code", "energy_above_hull_meV_per_atom": 46, "magnetic_order": "none"}, "repeats": [{"of": "the analysis of the shells", "report": ["Our own script projected VASP's r²SCAN states of our DFT code's structure on free atoms' orbitals, made orthogonal by Löwdin's method, so counts and shares are approximate.", "Filled states per atom, of the shells that this analysis covers, with their centre, and in brackets their mean energies around the 10% and the 90% mark: Ag 4d, 9.8 electrons at −5.02 eV (−5.52 to −4.41); Ga 4s, 1.6 electrons at −6.01 eV (−7.52 to −2.08); Ga 4p, 2.9 electrons at −1.70 eV (−4.92 to −0.24).", "Energies are from the Fermi level, and states are counted down to −12 eV, or −17 for Ga 4s and Ga 4p. A shell may have gaps between its marks, and a little weight in a distant band can pull either one far out."]}, {"of": "the analysis of the Fermi level", "report": ["Our own script projected VASP's r²SCAN states of our DFT code's structure on free atoms' orbitals, made orthogonal by Löwdin's method, so counts and shares are approximate.", "States at the Fermi level, per eV and per atom of each element: Ca 3d 0.358, Ag 4d 0.059, Ga 4s 0.037 and Ga 4p 0.819. So the states there are 26% Ca 3d, 4% Ag 4d, 3% Ga 4s, 59% Ga 4p and 8% in other orbitals. The d shell of Ca is wide enough to take in part of its neighbours' states, so its share can be too high.", "All the states, of both spins, per eV and atom: 0.460 at the Fermi level. Below it they average 0.556 over 0.3 eV and 0.486 over 1.5 eV, and above it 0.416 and 0.378.", "Within 1.5 eV of the Fermi level, and averaged over about 0.1 eV, that density is highest (0.67) at −0.30 eV. It is lowest (0.26) at −1.45 eV."]}], "notes_on_the_results": {"notes": ["Within 1.5 eV of the Fermi level the density of states, per eV and atom and averaged over about 0.1 eV, is highest (0.67) at −0.30 eV. Within 1.5 eV of the Fermi level it is lowest (0.26) at −1.45 eV.", "The remaining notes are on the crystal's structure and ground state.", "The crystal lies 46 meV per atom above another structure of this formula, one built by analogy with a form of CeAgGa, in space group Imm2."]}, "run_times": {"this_property": ["Our DFT code, r²SCAN single point with density of states, 2 runs (3 atoms, 810 k-points, 5,202-point k-mesh for the density of states): 23 to 33 s each on 4 vCPUs (Intel Xeon).", "Of these, the runs added for the analysis of the shells (methods run: r²SCAN) used 2.2 vCPU-minutes.", "Of these, the runs added for the analysis of the Fermi level (methods run: r²SCAN) used 92 vCPU-seconds.", "A calculation may also rest on runs that weren't added for it."]}}